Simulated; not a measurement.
{"formula": "Nd2TiO5", "space_group": "Pnma", "property": "orbital make-up of the electronic states", "method": {"name": "r²SCAN, with Löwdin's projections of the states", "program": "our DFT code", "known_error": "In our tests on 61 crystals, our DFT code and VASP agreed within 0.05 eV on a centre and 1 point on a share nine times in ten, but another choice of orbitals often changes a share by 10 to 60% of itself, and typically moves a centre by 0.1 eV, or by 0.3 for an early metal's d and 0.7 for a metal's p."}, "notes": ["Our DFT code projects the states on free atoms' orbitals, made orthogonal by Löwdin's method, and our own script averages over energy, so counts and shares are approximate.", "A shell's centre is the mean energy of the middle 80% of its filled states, over all its element's atoms, and its marks are the means around their 10% and 90% points. Its count includes its share of the bonds, so a formally empty shell has one too.", "What a shell has below the lowest energy that is counted, as in the 2s bands of N, O and F, is left out, so its count can be short.", "Energies are from the valence-band top, and states are counted down to −12 eV. A shell may have gaps between its marks, so its centre is a mean and needn't be a level. Weight in a distant band can pull a mark far out, and the centre too.", "The shares of the highest filled and the lowest empty state are means over any states that are degenerate with them. Those within 0.3 eV can differ, since a flatter band nearby can outweigh that state.", "The rest of the states lies in shells that aren't named, such as most elements' outer s, or in no orbital, as between the atoms. Most metals' empty p shells aren't projected on, so their neighbours' counts and shares take in part of that weight.", "The d shell of Nd is wide enough to take in part of the neighbours' states, so its weight in the filled states can be too high.", "The remaining notes are on the crystal's structure and ground state.", "Nd is calculated as trivalent, with its 4f electrons held in the core, so their moment and levels are left out. Its PAW file is pslibrary's, regenerated with an added f projector that was set by agreement with VASP.", "The gap in r²SCAN is usually too narrow, but the 4f levels that are left out, above all Pr's and Tb's, can really lie inside a wide gap, and make the real one narrower still."], "values": {"filled_shells": {"Nd 5d": {"electrons_per_atom": 1.2, "centre_eV": -2.25, "lower_mark_eV": -3.4, "upper_mark_eV": -0.8}, "Ti 3d": {"electrons_per_atom": 2.0, "centre_eV": -2.81, "lower_mark_eV": -3.5, "upper_mark_eV": -1.5}, "O 2p": {"electrons_per_atom": 4.9, "centre_eV": -1.77, "lower_mark_eV": -3.3, "upper_mark_eV": -0.4}}, "shares_within_0.3_eV_of_the_valence_band_top_percent": {"O 2p": 94, "Nd 5d": 3, "Ti 3d": 1, "the rest": 3}, "shares_within_0.3_eV_of_the_conduction_band_bottom_percent": {"Ti 3d": 84, "O 2p": 9, "Nd 5d": 6, "the rest": 1}, "shares_of_the_highest_filled_state_percent": {"O 2p": 95, "Nd 5d": 3, "the rest": 2}, "shares_of_the_lowest_empty_state_percent": {"Ti 3d": 86, "Nd 5d": 7, "O 2p": 6}}, "structure": {"cell": {"a": 10.756, "b": 3.841, "c": 11.484}, "sites": [["Nd", "4c", 0.1056, 0.25, 0.2198], ["Nd", "4c", 0.1379, 0.25, 0.556], ["Ti", "4c", 0.1828, 0.25, 0.8757], ["O", "4c", 0.0223, 0.25, 0.841], ["O", "4c", 0.223, 0.25, 0.0355], ["O", "4c", 0.2644, 0.25, 0.3784], ["O", "4c", 0.2667, 0.25, 0.7299], ["O", "4c", 0.4913, 0.25, 0.1039]], "relaxed_in": "r²SCAN", "starting_structure": "a measured one from the Crystallography Open Database"}, "ground_state": {"method": "r²SCAN", "program": "our DFT code", "energy_above_hull_meV_per_atom": 0, "magnetic_order_without_4f_moments": "none"}, "run_times": {"this_property": ["Our DFT code, r²SCAN single point with density of states (32 atoms, 63 k-points, 450-point k-mesh for the density of states): 75 s on 16 vCPUs (AMD EPYC)."]}}